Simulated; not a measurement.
{"formula": "CsNpOsO6", "space_group": "Imma", "property": "Bader charges", "method": {"name": "r²SCAN, with Bader's analysis of the density", "program": "our DFT code", "known_error": "In our tests on over 100 crystals, our DFT code's and VASP's mean charges of an element differed by 0.01 e in the median, and by about 0.3 e at most, in perchlorates, where our DFT code's match a calculation with all the electrons."}, "notes": ["Sites are numbered by element in the order of the structure's list, and are given only where an element's atoms differ by 0.05 e or more.", "A Bader charge is not an oxidation state: in a salt it's usually smaller, and in an alloy it also counts how the atoms share the space.", "Our own script averages the atoms' charges, and gives any maximum of the density on a bond between two like atoms of a non-metal or metalloid to those atoms.", "The values leave out spin–orbit coupling.", "The remaining notes are on the crystal's structure and ground state.", "A partly filled 5f shell has several states in r²SCAN, and a calculation can end in one that is up to 0.1 eV per atom above the lowest, with another gap and another ranking of the magnetic orders.", "The ground state's moments on neptunium are the spins alone, without the orbital moments that spin–orbit coupling brings. The real moments on neptunium, and their order, may be quite different, or they may vanish.", "r²SCAN puts the filled 5f levels of neptunium too high and the empty ones too low, so the real gap may be much wider than r²SCAN's, as it was by 1.5 to 2 eV in our tests of three dioxides.", "The ground state's two gaps alone don't show whether spin–orbit coupling has inverted the bands.", "With spin–orbit coupling a gap in r²SCAN is usually too narrow, unless the bands are inverted, so it needn't be nearer the real one than the gap without.", "The magnetic orders were compared without spin–orbit coupling, which is strong on Os, and can change which is lowest.", "r²SCAN can choose the wrong magnetic order, or give one to a crystal that really has none."], "caution": "The crystal's structure or ground state is in some doubt; see the notes after the results.", "values": {"mean_charges_e": {"Cs": 0.92, "Np": 2.82, "Os": 2.48, "O": -1.04}, "charges_of_unlike_sites_e": {"O1": -0.99, "O2": -1.08, "O3": -1.04}, "mean_basin_volumes_Å3": {"Cs": 37.6, "Np": 14.2, "Os": 10.5, "O": 14.5}}, "structure": {"cell": {"a": 7.284, "b": 7.768, "c": 10.551}, "sites": [["Cs", "4e", 0, 0.25, 0.6105], ["Np", "4a", 0, 0, 0], ["Os", "4c", 0.25, 0.25, 0.25], ["O", "4e", 0, 0.25, 0.2945], ["O", "4e", 0, 0.25, 0.9238], ["O", "16j", 0.2037, 0.0722, 0.1238]], "relaxed_in": "r²SCAN", "starting_structure": "a calculated one from the Alexandria database"}, "ground_state": {"method": "r²SCAN", "program": "our DFT code", "energy_above_hull_meV_per_atom": 0, "magnetic_order": "antiferromagnetic"}, "notes_on_the_results": {"notes": ["The remaining notes are on the crystal's structure and ground state.", "In its magnetic order, a distortion shifts atoms by up to 0.01 Å, which is averaged out in the structure that is given."]}, "run_times": {"this_property": ["Our DFT code, r²SCAN single point with Bader charges (18 atoms, 144 k-points, spin-polarised): 1.7 min on 16 vCPUs (Intel Xeon)."]}}